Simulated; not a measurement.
{"formula": "YPtP", "space_group": "P6_3/mmc", "property": "Bader charges", "method": {"name": "r²SCAN, with Bader's analysis of the density", "program": "our DFT code", "known_error": "In our tests on over 100 crystals, our DFT code's and VASP's mean charges of an element differed by 0.01 e in the median, and by about 0.3 e at most, in perchlorates, where our DFT code's match a calculation with all the electrons."}, "notes": ["A Bader charge is not an oxidation state: in a salt it's usually smaller, and in an alloy it also counts how the atoms share the space.", "Our own script averages the atoms' charges, and gives any maximum of the density on a bond between two like atoms of a non-metal or metalloid to those atoms.", "Electrons between the atoms, as in an electride, count as an atom's unless the density has a maximum there.", "The values leave out spin–orbit coupling."], "structure": {"cell": {"a": 4.111, "c": 15.559}, "sites": [["Y", "2a", 0, 0, 0], ["Y", "2b", 0, 0, 0.25], ["Pt", "4f", "1/3", "2/3", 0.1294], ["P", "4f", "1/3", "2/3", 0.6208]], "relaxed_in": "r²SCAN", "starting_structure": "a calculated one from the Alexandria database"}, "values": {"mean_charges_e": {"Y": 1.87, "Pt": -1.14, "P": -0.72}, "mean_basin_volumes_Å3": {"Y": 14.4, "Pt": 23.3, "P": 19.3}}, "ground_state": {"method": "r²SCAN", "program": "our DFT code", "energy_above_hull_meV_per_atom": 0, "magnetic_order": "none"}, "run_times": {"this_property": ["Our DFT code, r²SCAN single point with Bader charges (12 atoms, 576 k-points): 26 s on 4 vCPUs (AMD EPYC)."]}}